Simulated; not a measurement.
{"formula": "Mg2Ge3O8", "space_group": "C2/m", "property": "band gap under pressure", "method": {"name": "r²SCAN, from cells of slightly less and more volume with the shape and atoms relaxed, at 0 K", "program": "dft", "known_error": "In our tests of r²SCAN on nine mostly stiff crystals without moments, the gap's dE/d ln V was on average 1.0 eV from the measured one and its dE/dP 7 meV per GPa, though a soft crystal's error per GPa can be many times that."}, "notes": ["The remaining notes are on the crystal's structure and ground state.", "The gap in r²SCAN is typically 20 to 30% too narrow, by our tests."], "structure": {"cell": {"a": 9.912, "b": 5.691, "c": 4.882, "beta": 102.67}, "sites": [["Mg", "4i", 0.2874, 0, 0.8953], ["Ge", "2a", 0, 0, 0], ["Ge", "4h", 0, 0.2603, 0.5], ["O", "4i", 0.0999, 0, 0.3728], ["O", "4i", 0.3946, 0, 0.5992], ["O", "8j", 0.1135, 0.2262, 0.8697]], "relaxed_in": "r²SCAN", "starting_structure": "a calculated one from the Alexandria database"}, "values": {"gap_slope_with_pressure_meV_per_GPa": 52.7, "gap_slope_with_log_volume_eV": -8.36, "least_direct_gap_slope_with_log_volume_eV": -7.75, "hydrostatic_bulk_modulus_GPa": 158}, "ground_state": {"method": "r²SCAN", "program": "dft", "energy_above_hull_meV_per_atom": 37, "band_gap_eV": 4.16, "magnetic_order": "none"}, "notes_on_the_results": {"notes": ["With 2% less and more volume (steps of 0.02 in ln V), and the shape and atoms relaxed, the pressure changes by +3.30 and −3.03 GPa, which is a bulk modulus of 158 GPa. Each 1% of volume changes a by 0.39%, b by 0.28% and c by 0.28%, and the angles too.", "The r²SCAN gap changes by +167 meV when squeezed and by −167 meV when stretched, so dE/d ln V is −8.36 eV and dE/dP is 52.7 meV per GPa.", "The least direct gap changes by +155 meV when squeezed and by −155 meV when stretched, so its dE/d ln V is −7.75 eV and its dE/dP is 48.9 meV per GPa."]}, "run_times": {"this_property": ["r²SCAN relaxation in a fixed cell, 7 runs (13 atoms, 320 k-points): from 9 s (2 steps) to 37 s (5 steps) on 16 vCPUs (AMD EPYC), summing to 1.8 min.", "r²SCAN single point with band energies, 3 runs (13 atoms, bands at 78 k-points): from 10 s (72 k-points) to 14 s (64 k-points) on 4 vCPUs (AMD EPYC), summing to 37 s.", "Together these used 32 vCPU-minutes."]}}